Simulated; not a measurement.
{"formula": "Cs2GeO2S", "space_group": "C2/m", "property": "effective masses", "method": {"name": "r²SCAN+rVV10 without spin–orbit coupling or phonons, as the bare bands' conductivity masses, averaged over each edge's carriers at 300 K", "program": "The DFT code and BoltzTraP2 26.3.1", "known_error": "We have no test on bands as narrow as its holes', whose masses depend strongly on the functional, and whose real carriers often hop as small polarons, while in our tests the electrons' masses of 12 semiconductors were 8% off HSE06's."}, "notes": ["A carrier's mass is the harmonic mean over directions.", "The distance to the next band is the least at one k-point, among the states within 0.1 eV of the edge.", "The remaining notes are on the crystal's structure and ground state.", "The gap in r²SCAN+rVV10 is typically 20 to 30% too narrow, by our tests."], "values": {"electron_mass_mₑ": 0.43, "electron_masses_by_direction_mₑ": {"at 16° from the normal to the bc plane": 0.33, "along b": 0.49, "at 16° from c": 0.52}, "electron_density_of_states_mass_mₑ": 0.42, "effective_density_of_conduction_states_at_300_K_per_cm3": 6.9e+18, "conduction_bottom_at": "Γ", "distance_to_the_next_conduction_band_eV": 1.52, "hole_mass_mₑ": 3.7, "hole_masses_by_direction_mₑ": {"along b": 2.0, "at 9° from the normal to the bc plane": 4.6, "at 9° from c": 11}, "hole_density_of_states_mass_mₑ": 6.3, "effective_density_of_valence_states_at_300_K_per_cm3": 3.9e+20, "valence_top_at": "Γ", "distance_to_the_next_valence_band_eV": 0.0}, "structure": {"cell": {"a": 13.242, "b": 6.828, "c": 8.967, "beta": 127.92}, "sites": [["Cs", "4i", 0.0864, 0, 0.3104], ["Cs", "4i", 0.3524, 0, 0.2481], ["Ge", "4i", 0.3887, 0, 0.8241], ["O", "4g", 0, 0.3142, 0], ["O", "4i", 0.3831, 0, 0.6281], ["S", "4i", 0.2065, 0, 0.7728]], "relaxed_in": "r²SCAN+rVV10", "starting_structure": "a calculated one from the Open Quantum Materials Database"}, "ground_state": {"method": "r²SCAN+rVV10", "program": "dft", "energy_above_hull_meV_per_atom": 32, "magnetic_order": "none"}, "run_times": {"this_property": ["r²SCAN+rVV10 single point with band energies, 6 runs (12 atoms, 36 k-points): from 9 s (bands at 50 k-points) to 26 s (bands at 320 k-points) on 16 vCPUs (Intel Xeon), summing to 1.9 min.", "BoltzTraP2, band interpolation and Boltzmann transport (12 atoms, 5 bands, 618 irreducible k-points): 19 s on 4 vCPUs (AMD EPYC).", "Together these used 31 vCPU-minutes."]}}